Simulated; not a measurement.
{"formula": "NiRhGa2", "space_group": "P4/mmm", "property": "relaxed structure and formation energy", "method": {"name": "r²SCAN", "program": "dft", "known_error": "On alloys and other crystals with few anions or none in our tests, it missed measured formation enthalpies by 0.05 eV per atom and volumes by 1.5% on average. Its competing phases and elements may have used any of our builds. Put on one zero, their energies agreed within 0.13 meV per atom in nine of ten, but about one magnetic run in fifty ended in another state."}, "notes": ["A learned potential took the relaxation's first steps, and DFT finished it. No distortion of lower symmetry was looked for, except any that an order of spins or orbitals brings, so the crystal may be unstable against one.", "The hull is built from a list of measured and predicted phases of these elements, in the same method. Most of those were relaxed by a learned potential and then loosely by DFT, which in a few left the potential's cell as it was.", "In our tests the cohesive energies of 22 transition metals missed by 0.4 eV per atom on average, and a compound carries its elements' errors in proportion.", "The states at the Fermi level are averaged over about 0.1 eV.", "The formation energy is relative to ferromagnetic fcc Ni, fcc Rh and α-Ga.", "Our list of phases has no other structure of this formula, so none was compared."], "values": {"formation_energy_eV_per_atom": -0.499, "energy_above_hull_meV_per_atom": 66, "cohesive_energy_eV_per_atom": 4.44, "band_gap_eV": 0.0, "states_at_fermi_level_per_eV_per_atom": 0.35, "unenhanced_sommerfeld_coefficient_mJ_per_K2_per_mol_of_atoms": 0.81, "density_g_per_cm3": 9.71, "volume_Å3_per_atom": 12.87, "magnetic_order": "none", "dimensions_of_bonding": 3, "is_polar": false, "nearest_neighbours_Å": {"Ni–Ga": 2.58, "Rh–Ga": 2.58}, "neighbours": {"Ni": "8 Ga at 2.58 Å and 4 Rh at 2.77 Å [cuboctahedron]", "Rh": "8 Ga at 2.58 Å and 4 Ni at 2.77 Å [cuboctahedron]", "Ga": "4 Ni at 2.58 Å, 4 Rh at 2.58 Å and 4 Ga at 2.77 Å [cuboctahedron]"}, "shortest_distances_of_other_pairs_Å": {"Ni–Ni": 3.35, "Rh–Rh": 3.35}, "lowest_mixture_of_other_formulas": [{"formula": "NiGa", "space_group": "P6/mmm", "share_of_atoms": 0.5, "formation_energy_eV_per_atom": -0.402, "structure_is_by_analogy": true}, {"formula": "RhGa", "space_group": "Pm-3m", "share_of_atoms": 0.5, "formation_energy_eV_per_atom": -0.727, "structure_is_from": "the Materials Project"}], "energy_above_that_mixture_meV_per_atom": 66}, "structure": {"cell": {"a": 3.921, "c": 3.347}, "sites": [["Ni", "1a", 0, 0, 0], ["Rh", "1c", 0.5, 0.5, 0], ["Ga", "2e", 0, 0.5, 0.5]], "relaxed_in": "r²SCAN", "before_relaxation": {"source": "a calculated one from the Alexandria database", "space_group": "P4/mmm", "cell": {"a": 4.011, "c": 3.327}, "sites": [["Ni", "1a", 0, 0, 0], ["Rh", "1c", 0.5, 0.5, 0], ["Ga", "2e", 0, 0.5, 0.5]]}}, "notes_on_the_results": {"notes": ["The NiGa in the mixture lies 41 meV per atom below a measured form, which is in space group Pm-3m (COD 1523760).", "No lower state came from starting with parallel or opposed spins."]}, "run_times": {"relaxation_and_ground_state": ["The learned potential PET-OMat, first guess at the structure, which DFT may not use (4 atoms): 10 s on 4 vCPUs (AMD EPYC).", "r²SCAN single point, 11 runs: from 7 s (4 atoms, 588 k-points, light settings) to 23 s (8 atoms, 384 k-points, spin-polarised, light settings) on 4 vCPUs (Intel Xeon), summing to 2.2 min.", "r²SCAN relaxation (4 atoms, 686 k-points, 5 steps): 12 s on 4 vCPUs (Intel Xeon).", "r²SCAN relaxation (4 atoms, 4,056 k-points, 6 steps): 11 s on 16 vCPUs (Intel Xeon).", "r²SCAN single point with band energies (4 atoms, 784 k-points, bands at 356 k-points): 14 s on 4 vCPUs (Intel Xeon).", "Together these used 14 vCPU-minutes."]}}